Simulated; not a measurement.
{"formula": "Cd2NpMoO8", "space_group": "Cmmm", "property": "orbital make-up of the electronic states", "method": {"name": "r²SCAN+U (U = 1 eV on Np and 2.7 eV on Mo), with Löwdin's projections of the states", "program": "dft", "known_error": "We haven't tested it with a U on an f shell, and without a U another choice of orbitals often changes a share by 10 to 60% of itself, and typically moves a centre by 0.1 eV, or by 0.3 for an early metal's d and 0.7 for a metal's p."}, "notes": ["The DFT code projects the states on free atoms' orbitals, made orthogonal by Löwdin's method, and our own script averages over energy, so counts and shares are approximate.", "A shell's centre is the mean energy of the middle 80% of its filled states, over all its element's atoms, and its marks are the means around their 10% and 90% points. Its count includes its share of the bonds, so a formally empty shell has one too.", "What a shell has below the lowest energy that is counted, as in the 2s bands of N, O and F, is left out, so its count can be short.", "In our tests against measurement (in arXiv:1505.05245 and arXiv:2007.11150), r²SCAN put the d states of Zn and Cd 1.6 to 3.2 eV too high.", "Energies are from the valence-band top, and states are counted down to −12 eV, or −17 for Cd 4d. A shell may have gaps between its marks, so its centre is a mean and needn't be a level. Weight in a distant band can pull a mark far out, and the centre too.", "The U lowers the filled states of the shell that it acts on and raises the empty ones, so these figures depend on its size.", "In reality the 5f states of Np are much changed by spin–orbit coupling and by correlation, which are left out, so their figures are only a rough guide.", "The shares of the highest filled and the lowest empty state are means over any states that are degenerate with them. Those within 0.3 eV can differ, since a flatter band nearby can outweigh that state.", "The rest of the states lies in shells that aren't named, such as most elements' outer s, or in no orbital, as between the atoms. Most metals' empty p shells aren't projected on, so their neighbours' counts and shares take in part of that weight.", "The d shell of Np is wide enough to take in part of the neighbours' states, so its weight in the filled states can be too high.", "The remaining notes are on the crystal's structure and ground state.", "The ground state's moments on neptunium are the spins alone, without the orbital moments that spin–orbit coupling brings. The real moments on neptunium, and their order, may be quite different, or they may vanish.", "With spin–orbit coupling a gap in r²SCAN+U is usually too narrow, so it needn't be nearer the real one than the gap without.", "r²SCAN+U can choose the wrong magnetic order, or give one to a crystal that really has none."], "caution": "The crystal's structure or ground state is in some doubt; see the notes after the results.", "structure": {"cell": {"a": 6.864, "b": 7.146, "c": 6.528}, "sites": [["Cd", "4k", 0, 0, 0.2618], ["Np", "2b", 0.5, 0, 0], ["Mo", "2c", 0.5, 0, 0.5], ["O", "4g", 0.2213, 0, 0], ["O", "4h", 0.2307, 0, 0.5], ["O", "8n", 0, 0.3233, 0.2689]], "relaxed_in": "r²SCAN+U (U = 1 eV on Np and 2.7 eV on Mo)", "starting_structure": "a calculated one from the Alexandria database"}, "values": {"filled_shells": {"Cd 4d": {"electrons_per_atom": 9.9, "centre_eV": -6.32, "lower_mark_eV": -6.8, "upper_mark_eV": -4.2}, "Np 6d": {"electrons_per_atom": 1.6, "centre_eV": -3.69, "lower_mark_eV": -5.6, "upper_mark_eV": -2.1}, "Np 5f": {"electrons_per_atom": 3.6, "centre_eV": -1.7, "lower_mark_eV": -3.6, "upper_mark_eV": -0.5}, "Mo 4d": {"electrons_per_atom": 3.3, "centre_eV": -3.96, "lower_mark_eV": -5.7, "upper_mark_eV": -1.9}, "O 2p": {"electrons_per_atom": 4.8, "centre_eV": -2.44, "lower_mark_eV": -5.1, "upper_mark_eV": -0.6}}, "shares_within_0.3_eV_of_the_valence_band_top_percent": {"O 2p": 80, "Np 5f": 11, "Cd 4d": 5, "Mo 4d": 1, "the rest": 4}, "shares_within_0.3_eV_of_the_conduction_band_bottom_percent": {"Np 5f": 62, "Mo 4d": 18, "O 2p": 16, "the rest": 4}, "shares_of_the_highest_filled_state_percent": {"O 2p": 79, "Np 5f": 10, "Cd 4d": 6, "the rest": 4}, "shares_of_the_lowest_empty_state_percent": {"Np 5f": 59, "Mo 4d": 22, "O 2p": 12, "the rest": 7}}, "ground_state": {"method": "r²SCAN+U", "program": "dft", "energy_above_hull_meV_per_atom": 78, "magnetic_order": "antiferromagnetic"}, "notes_on_the_results": {"notes": ["The remaining notes are on the crystal's structure and ground state.", "The electrons with a U may settle in several states, and this is the lowest that a search found in this cell."]}, "run_times": {"this_property": ["r²SCAN+U single point with density of states (24 atoms, 80 k-points, 539-point k-mesh for the density of states, spin-polarised): 68 s on 16 vCPUs (Intel Xeon)."]}}